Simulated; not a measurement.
{"formula": "LaAlIrO6", "space_group": "P-31c", "property": "altermagnetism and spin splitting", "method": {"name": "r²SCAN", "program": "dft", "known_error": "Its classing of a given order agreed with a second analysis for all 137 antiferromagnets in our tests, so it is as sure as the calculated order and structure."}, "notes": ["These values belong to the calculated collinear order, which may well not be the real one, and another order would have others.", "The values leave out spin–orbit coupling.", "The remaining notes are on the crystal's structure and ground state.", "The magnetic orders were compared without spin–orbit coupling, which is strong on Ir, and can change which is lowest.", "r²SCAN can choose the wrong magnetic order, or give one to a crystal that really has none."], "caution": "The crystal's structure or ground state is in some doubt; see the notes after the results.", "values": {"is_altermagnet": false, "largest_spin_moment_within_a_sphere_μB": 1.13}, "structure": {"cell": {"a": 5.056, "c": 10.434}, "sites": [["La", "2b", 0, 0, 0], ["Al", "2c", "1/3", "2/3", 0.25], ["Ir", "2d", "2/3", "1/3", 0.25], ["O", "12i", 0.0035, 0.3739, 0.1488]], "relaxed_in": "r²SCAN", "starting_structure": "a calculated one from the Alexandria database"}, "ground_state": {"method": "r²SCAN", "program": "dft", "energy_above_hull_meV_per_atom": 16, "magnetic_order": "antiferromagnetic", "kind_of_order_is_decided_in_this_method": false}, "notes_on_the_results": {"notes": ["In the calculated order, spins are opposed in 2/3 of the Ir–Ir pairs at 5.06 Å and in 1/3 at 5.98 Å. The real crystal's pattern can be another.", "It isn't an altermagnet, since a translation takes one spin's atoms to the other's, which makes the two spins' bands the same at every k-point. None of the orders that were searched is one.", "The remaining notes are on the crystal's structure and ground state.", "The magnetic order is undecided, since the states that were compared may fill their orbitals differently.", "Without a U, the gap in r²SCAN of a compound with moments on an open d shell can be several times too narrow."]}}